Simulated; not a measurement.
{"formula": "TlCaIO6", "space_group": "P-31c", "property": "band gap", "method": {"name": "HSE06, without phonons or spin–orbit coupling, but for the values that name the coupling", "program": "dft", "known_error": "In our tests on 150 semiconductors to which it gave 1 to 4 eV, HSE06 missed the measured gap by 0.3 eV on average, and was up to about 1 eV too narrow in ionic ones."}, "notes": ["HSE06's band edges were sought on its k-mesh, at points where the ground state's bands lie at or near their edges, and where its own levels pointed to a narrower gap. So a place that symmetry doesn't fix is usually taken from those bands, and is only rough.", "The change that spin–orbit coupling makes to the gap is from HSE06 made self-consistent with it.", "In our tests on five halides of Tl or Pb, HSE06's gap with the coupling was 0.4 to 1.0 eV narrower than the measured one.", "Coordinates of k are in the reciprocal axes of the conventional cell."], "values": {"band_gap_eV": 3.3, "gap_type": "indirect", "valence_top_at": "near k = (0.66, −0.32, 0.44)", "conduction_bottom_at": "Γ", "least_direct_gap_eV": 3.34, "least_direct_gap_at": "Γ", "band_gap_with_spin_orbit_eV": 3.3, "gap_type_with_spin_orbit": "indirect, but nearly direct", "least_direct_gap_with_spin_orbit_eV": 3.32}, "structure": {"cell": {"a": 5.497, "c": 9.611}, "sites": [["Tl", "2c", "1/3", "2/3", 0.25], ["Ca", "2b", 0, 0, 0], ["I", "2d", "2/3", "1/3", 0.25], ["O", "12i", 0.0502, 0.3866, 0.6374]], "relaxed_in": "r²SCAN", "starting_structure": "a calculated one from the Alexandria database"}, "ground_state": {"method": "r²SCAN", "program": "dft", "energy_above_hull_meV_per_atom": 8, "band_gap_eV": 2.2, "band_gap_with_spin_orbit_eV": 2.21, "magnetic_order": "none"}, "run_times": {"this_property": ["HSE06 single point with band energies, 2 runs (18 atoms): 23 s (18 k-points, bands at 1 k-point) and 45 s (48 k-points, bands at 3 k-points) on 16 vCPUs (Intel Xeon).", "HSE06+SOC single point with band energies (18 atoms, 18 k-points, bands at 1 k-point): 3.2 min on 16 vCPUs (Intel Xeon).", "Together these used 70 vCPU-minutes."]}}